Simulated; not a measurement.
{"formula": "Y2TiIr4Ge3", "space_group": "P-4m2", "property": "orbital make-up of the electronic states", "method": {"name": "r²SCAN, with Löwdin's projections of the states", "program": "our DFT code", "known_error": "In our tests on 61 crystals, our DFT code and VASP agreed within 0.05 eV on a centre and 1 point on a share nine times in ten, but another choice of orbitals often changes a share by 10 to 60% of itself, and typically moves a centre by 0.1 eV, or by 0.3 for an early metal's d and 0.7 for a metal's p."}, "notes": ["Our DFT code projects the states on free atoms' orbitals, made orthogonal by Löwdin's method, and our own script averages over energy, so counts and shares are approximate.", "A shell's centre is the mean energy of the middle 80% of its filled states, over all its element's atoms, and its marks are the means around their 10% and 90% points. Its count includes its share of the bonds, so a formally empty shell has one too.", "Energies are from the Fermi level, and states are counted down to −12 eV, or −17 for Y 4d, Ti 3d, Ge 4s and Ge 4p. A shell may have gaps between its marks, so its centre is a mean and needn't be a level. Weight in a distant band can pull a mark far out, and the centre too.", "Densities of states are of both spins, and are converged to about 5%, except beside narrow peaks and in dips. Those at the Fermi level are averaged over about 0.1 eV, so beside a steep edge they take in its tail.", "The rest of the states lies in shells that aren't named, such as most elements' outer s, or in no orbital, as between the atoms. Most metals' empty p shells aren't projected on, so their neighbours' counts and shares take in part of that weight.", "The d shell of Y is wide enough to take in part of the neighbours' states, so its weight in the filled states and at the Fermi level can be too high.", "These states are calculated without spin–orbit coupling, which would split Ir 5d."], "structure": {"cell": {"a": 4.082, "c": 10.714}, "sites": [["Y", "2g", 0, 0.5, 0.262], ["Ti", "1a", 0, 0, 0], ["Ir", "1c", 0.5, 0.5, 0.5], ["Ir", "1d", 0, 0, 0.5], ["Ir", "2g", 0, 0.5, 0.8576], ["Ge", "1b", 0.5, 0.5, 0], ["Ge", "2g", 0, 0.5, 0.6297]], "relaxed_in": "r²SCAN", "starting_structure": "a calculated one from the Alexandria database"}, "values": {"filled_shells": {"Y 4d": {"electrons_per_atom": 2.0, "centre_eV": -2.82, "lower_mark_eV": -7.5, "upper_mark_eV": -0.3}, "Ti 3d": {"electrons_per_atom": 2.8, "centre_eV": -2.4, "lower_mark_eV": -4.8, "upper_mark_eV": -0.3}, "Ir 5d": {"electrons_per_atom": 8.1, "centre_eV": -3.16, "lower_mark_eV": -5.3, "upper_mark_eV": -1.4}, "Ge 4s": {"electrons_per_atom": 1.4, "centre_eV": -9.82, "lower_mark_eV": -11.0, "upper_mark_eV": -4.7}, "Ge 4p": {"electrons_per_atom": 2.9, "centre_eV": -4.18, "lower_mark_eV": -6.3, "upper_mark_eV": -1.0}}, "states_at_the_fermi_level_per_eV_per_atom": 0.51, "mean_states_per_eV_per_atom_in_ranges_from_the_fermi_level": {"−1.5 to 0 eV": 0.53, "−0.3 to 0 eV": 0.58, "0 to 0.3 eV": 0.64, "0 to 1.5 eV": 0.43}, "shares_at_the_fermi_level_percent": {"Ir 5d": 26, "Y 4d": 24, "Ti 3d": 21, "Ge 4p": 18, "Ge 4s": 2, "the rest": 9}, "states_at_the_fermi_level_per_eV_per_atom_of_its_element": {"Y 4d": 0.61, "Ti 3d": 1.05, "Ir 5d": 0.33, "Ge 4s": 0.036, "Ge 4p": 0.31}}, "ground_state": {"method": "r²SCAN", "program": "our DFT code", "energy_above_hull_meV_per_atom": 35, "magnetic_order": "none"}, "notes_on_the_results": {"notes": ["Within 1.5 eV of the Fermi level the density of states, per eV and atom and averaged over about 0.1 eV, is highest (0.81) at +0.30 eV. Within 1.5 eV of the Fermi level it is lowest (0.12) at +1.30 eV."]}, "run_times": {"this_property": ["Our DFT code, r²SCAN single point with density of states (10 atoms, 324 k-points, 1,536-point k-mesh for the density of states): 42 s on 16 vCPUs (AMD EPYC)."]}}